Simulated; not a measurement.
{"title": "On HfF₄(100) with one added HfF₄ unit, one Hf atom takes 4 C₂H₅ in exchange for the surface's halide", "sort": "ligand exchange", "process": "A model of a step in thermal atomic layer etching. Materials and reagents are varied systematically, so this pair needn't be a known or workable etch.", "surface": "HfF₄(100) with one added HfF₄ unit. The reacting atom is the added Hf. As prepared it has 6 F as neighbours, of which 2 F are terminal. But the starting surface here is a rebuilt form that a search found, 0.09 eV below the prepared one in r²SCAN+rVV10, in which the Hf atom has 6 F as neighbours.", "notation": "Each energy is that of its equation's right side less the left, so it's negative where energy is released. What isn't in square brackets is a gas.", "series": [{"series": "On fluorides and fluorinated surfaces, a metal atom takes 4 C₂H₅ in exchange for the surface's halide", "what_changes": "the surface", "here": "HfF₄(100) with one added HfF₄ unit"}, {"series": "On surfaces of HfF₄, a metal atom takes 4 C₂H₅ in exchange for the surface's halide", "what_changes": "the face or the site", "here": "HfF₄(100) with one added HfF₄ unit"}, {"series": "On HfF₄(100) with one added HfF₄ unit, one Hf atom takes 4 of an anionic ligand in exchange for the surface's halide", "what_changes": "the ligand", "here": "C₂H₅"}, {"series": "On HfF₄(100) with one added HfF₄ unit, one Hf atom takes one C₂H₅ after another", "what_changes": "their number", "here": 4}, {"series": "On fluorides and fluorinated surfaces, a metal atom takes as many C₂H₅ as its valence", "what_changes": "the surface", "here": "HfF₄(100) with one added HfF₄ unit"}], "method": {"slab": "The slab was cut from the crystal, at r²SCAN+rVV10's lattice, as a stoichiometric and nonpolar one whose ending the learned potential PET-MAD chose. Both its sides were relaxed in r²SCAN+rVV10 before its lowest atoms were held. One formula unit was then put on top, in the lowest place that the potential found, as a model of a rough surface. A search with that potential then led to a lower form of its top, which DFT confirmed and relaxed. For this record DFT relaxed all but the 54 held atoms of the slab's 165 (Hf₃₃F₁₃₂), in a periodic cell of 12.51 by 12.51 Å at 104° (1.52 nm²) that is 35 Å high.", "dft": "Plane-wave PAW DFT in our DFT code, with a cutoff of 570 eV (around which the plane waves fade out), the Γ point alone, Gaussian smearing of 0.02 eV and a dipole correction. Each gas is one molecule in a box, at the same cutoff. Structures were converged on r²SCAN+rVV10's own forces, to 0.03 eV/Å unless a doubt says otherwise, by our optimiser, in which a learned potential only chooses the next point. Each energy is then a single point with a search for lower electronic states, magnetic ones included. The values in HSE06-D3(BJ), rev-vdW-DF2, RPBE and ωB97M-V are such single points on r²SCAN+rVV10's structures, and not those methods' own minima or saddles. RPBE has no dispersion term, so can put a state that dispersion binds, as it does a large adsorbed molecule, far too high.", "search": "Each changed surface was searched with the potential PET-MAD-S 1.6, learned from r²SCAN without spin, with D3(BJ) added, in 432 to 528 relaxations from random starts, short hot dynamics, ligands placed anew and hops of anions. Only forms in which every ligand is whole and bonded to the reacting atom, and no other metal atom has moved by over 1.6 Å, were counted. Those counts include a deeper search, from new starts and with more moves of anions, for the surface with 3 C₂H₅ on its Hf atom and 3 F fewer, the surface with 4 C₂H₅ on its Hf atom and 4 F fewer and the surface without its Hf atom and 4 F. The vacancy was also searched without the limit on moves, which gained 0.1 eV at most. More starts were then made from these states' forms and their relatives' (with other ligands, or more or fewer, on this slab or a like one), and most were first relaxed and ranked with a second learned potential. Such a start led DFT to the given form of [the starting surface], [the surface with 3 C₂H₅ on its Hf atom and 3 F fewer] and [the surface with 4 C₂H₅ on its Hf atom and 4 F fewer]. This record's counts and times leave out that ranking, and the starts that weren't kept. Molecules' shapes and spins were searched with the learned potential OrbMol-v2. DFT relaxed the lowest one or few of each, and its own lowest is given. A lower form may exist.", "crystal": "The bulk crystal is HfF₄ in the space group C2/c, relaxed in r²SCAN+rVV10, with a 3×3×4 mesh of k-points."}, "known_errors": ["This sort missed our check against the temperatures at which chlorosilanes and TiCl₄ begin to etch fluoride powders, which tests only an order. Over 17 cases, the energy of an atom's whole removal from one flat face in r²SCAN+rVV10 put 28 of 38 like pairs (74%) in the measured order, where the mark was 75% and chance gives 50%. Those cases rest on seven slabs, and no other ligand or sort of surface was tested.", "A search with twice the effort and another seed led DFT to a form of one of the changed surfaces over 0.1 eV lower in 11 of 46 repeated cases (by up to 1.33 eV). Those repeats were made without any deeper search. On halides, slabs with 1.5 to 2.1 times the atoms changed 12 cases' energies by 0.076 eV on average (2.1% of their mean size), and by at most 0.22. VASP, on the same structures and where it found the same total moments, changed 26 cases' energies by 0.035 eV on average (1.3% of their mean size), and by at most 0.18. A finer k-mesh changed 24 cases' energies by 0.007 eV on average (0.2% of their mean size), and by at most 0.08.", "With two or more ligands on the atom, one search alone can miss a far lower form. ", "Molecules and crystals passed our check of the changes between like cases, against measured or tabulated enthalpies, which include the vibrations that these energies lack. r²SCAN+rVV10's mean errors, with their shares of the enthalpies' mean size, were 0.17 eV (5%) for 19 sublimations of halides, 0.10 eV (9%) for 13 gaseous dimers and adducts, 0.31 eV (33%) for 9 gas reactions that each exchange two to four F for Cl (half of it from InF₃ alone) and 0.33 eV (35%) for 4 reactions that form gaseous acetylacetonates. In the first two groups its values mostly lie above the enthalpies. On r²SCAN+rVV10's structures the four shares were 4, 8, 50 and 52% in HSE06-D3(BJ); 11, 10, 39 and 46% in rev-vdW-DF2; 43, 42, 41 and 53% in RPBE; 4, 5, 35 and 24% in ωB97M-V.", "Energies are electronic ones, extrapolated to no smearing, with no zero-point, thermal or entropy terms and no spin–orbit coupling. They hold for this slab and coverage, and the slab's size wasn't varied for this case.", "These are differences between minima. No barrier was calculated, nor any decomposition of the ligands, and each gas is the one written molecule, though some would condense or form larger ones."], "values": [{"quantity": "energy to take up the last ligand from its acid", "definition": "[the surface with 3 C₂H₅ on its Hf atom and 3 F fewer] + C₂H₆ → [the surface with 4 C₂H₅ on its Hf atom and 4 F fewer] + HF", "eV": {"r²SCAN+rVV10": 3.15, "HSE06-D3(BJ)": 2.98, "rev-vdW-DF2": 3.02, "RPBE": 3.21, "ωB97M-V": 3.11}, "agreement": "The 4 methods with dispersion agree on the sign, and span 0.17 eV, or 5% of r²SCAN+rVV10's value. RPBE, without dispersion, has the same sign as r²SCAN+rVV10."}, {"quantity": "energy for the atom to leave with its ligands", "definition": "[the surface with 4 C₂H₅ on its Hf atom and 4 F fewer] → [the surface without its Hf atom and 4 F] + Hf(C₂H₅)₄", "eV": {"r²SCAN+rVV10": 1.88, "HSE06-D3(BJ)": 1.59, "rev-vdW-DF2": 1.18, "RPBE": -1.23, "ωB97M-V": 1.9}, "agreement": "The 4 methods with dispersion agree on the sign, and span 0.72 eV, or 38% of r²SCAN+rVV10's value. RPBE, without dispersion, has the opposite sign to r²SCAN+rVV10."}, {"quantity": "energy for the atom to leave as its plain halide", "definition": "[the starting surface] → [the surface without its Hf atom and 4 F] + HfF₄", "eV": {"r²SCAN+rVV10": 2.21, "HSE06-D3(BJ)": 1.61, "rev-vdW-DF2": 1.27, "RPBE": -0.78, "ωB97M-V": 2.27}, "agreement": "The 4 methods with dispersion agree on the sign, and span 1.00 eV, or 45% of r²SCAN+rVV10's value. RPBE, without dispersion, has the opposite sign to r²SCAN+rVV10."}, {"quantity": "energy of the whole removal from this site", "definition": "[the starting surface] + 4 C₂H₆ → [the surface without its Hf atom and 4 F] + Hf(C₂H₅)₄ + 4 HF", "eV": {"r²SCAN+rVV10": 12.36, "HSE06-D3(BJ)": 11.29, "rev-vdW-DF2": 11.16, "RPBE": 9.36, "ωB97M-V": 12.21}, "agreement": "The 4 methods with dispersion agree on the sign, and span 1.20 eV, or 10% of r²SCAN+rVV10's value. RPBE, without dispersion, has the same sign as r²SCAN+rVV10."}, {"quantity": "energy of the whole removal from the bulk crystal", "definition": "[one Hf atom's share of the bulk crystal] + 4 C₂H₆ → Hf(C₂H₅)₄ + 4 HF", "eV": {"r²SCAN+rVV10": 12.88, "HSE06-D3(BJ)": 12.06, "rev-vdW-DF2": 11.87, "RPBE": 10.63, "ωB97M-V": 12.72}, "agreement": "The 4 methods with dispersion agree on the sign, and span 1.01 eV, or 8% of r²SCAN+rVV10's value. RPBE, without dispersion, has the same sign as r²SCAN+rVV10."}, {"quantity": "energy to take up the last ligand from another reagent", "definition": "[the surface with 3 C₂H₅ on its Hf atom and 3 F fewer] + Zn(C₂H₅)₂ → [the surface with 4 C₂H₅ on its Hf atom and 4 F fewer] + ZnF(C₂H₅)", "eV": {"r²SCAN+rVV10": 1.83, "HSE06-D3(BJ)": 1.76, "rev-vdW-DF2": 1.75, "RPBE": 1.93, "ωB97M-V": 1.84}, "agreement": "The 4 methods with dispersion agree on the sign, and span 0.09 eV, or 5% of r²SCAN+rVV10's value. RPBE, without dispersion, has the same sign as r²SCAN+rVV10."}, {"quantity": "energy of the whole removal from this site by that reagent", "definition": "[the starting surface] + 4 Zn(C₂H₅)₂ → [the surface without its Hf atom and 4 F] + Hf(C₂H₅)₄ + 4 ZnF(C₂H₅)", "eV": {"r²SCAN+rVV10": 7.09, "HSE06-D3(BJ)": 6.42, "rev-vdW-DF2": 6.09, "RPBE": 4.23, "ωB97M-V": 7.17}, "agreement": "The 4 methods with dispersion agree on the sign, and span 1.08 eV, or 15% of r²SCAN+rVV10's value. RPBE, without dispersion, has the same sign as r²SCAN+rVV10."}], "notes": ["HSE06-D3(BJ), rev-vdW-DF2 and above all RPBE put the prepared surface below the rebuilt one, which shifts their values wherever only one side is rebuilt.", "In the search for the surface with 3 C₂H₅ on its Hf atom and 3 F fewer, the learned potential met a form 2.05 eV below the given one, in which a ligand broke up or bonded to another atom than a metal's, and which DFT didn't calculate. That potential is unreliable where electrons pass to such a metal: it put a hydride on ZrF₄ 2.2 eV lower with its H moved to an F, which in r²SCAN+rVV10 is 2.7 eV higher.", "With 3 C₂H₅, a form with a ligand on a neighbouring atom may lie lower.", "With 3 C₂H₅, a ligand is mainly bonded to a neighbouring Hf atom.", "In the search for the surface with 4 C₂H₅ on its Hf atom and 4 F fewer, the learned potential met a form 2.34 eV below the given one, in which a ligand broke up or bonded to another atom than a metal's, and which DFT didn't calculate. That potential is unreliable where electrons pass to such a metal: it put a hydride on ZrF₄ 2.2 eV lower with its H moved to an F, which in r²SCAN+rVV10 is 2.7 eV higher.", "With 4 C₂H₅, a form with a ligand on a neighbouring atom may lie lower.", "With 4 C₂H₅, the Hf atom has moved 2.1 Å from its place in the rebuilt surface.", "With 4 C₂H₅, a ligand is mainly bonded to a neighbouring Hf atom."], "states": {"about": "All of these are r²SCAN+rVV10's, unless a key names another method. An atom's number is its place in the cell, and a bonded neighbour is any atom within about 1.3 times the sum of the covalent radii. A slab's gap and edges are those of the whole thin slab at its k-points, surface states and underside included, so they aren't the material's own. Where a molecule has no bound empty level, its LUMO is a state of its box. The dipole is the whole cell's, and is positive where its positive end is on top. Numbers differ from state to state. Positions are those of the reacting atom, its ligands and their bonded neighbours, or of the atoms around a vacancy, with the vacuum along +z.", "each": [{"state": "the starting surface", "formula": "Hf₃₃F₁₃₂", "other_starts_relaxed_by_dft_lie_higher_by_eV": [0.09], "bonded_neighbours_Å": {"Hf161": "F165 1.88, F150 1.98, F163 2.03, F162 2.05, F144 2.06, F164 2.07"}, "bonds_that_tie_it_to_the_surface_Å": {"Hf161": [1.98, 2.03, 2.05, 2.06, 2.07]}, "bader_charges_e": {"Hf161": 2.91}, "gap_eV": {"r²SCAN+rVV10": 5.83, "HSE06-D3(BJ)": 7.43}, "band_edges_from_the_vacuum_eV": {"r²SCAN+rVV10": {"highest_filled": -10.15, "lowest_empty": -4.32}, "HSE06-D3(BJ)": {"highest_filled": -11.32, "lowest_empty": -3.89}}, "dipole_e_Å": 0.37, "positions_Å": "F144 2.66 -0.51 17.29; F150 2.11 -2.61 18.68; Hf161 2.89 -0.89 19.29; F162 3.44 1.08 19.09; F163 0.98 -0.21 19.30; F164 4.79 -1.47 18.71; F165 3.14 -1.11 21.14"}, {"state": "the surface with 3 C₂H₅ on its Hf atom and 3 F fewer", "formula": "Hf₃₃C₆H₁₅F₁₂₉", "other_starts_relaxed_by_dft_lie_higher_by_eV": [0.41, 0.44, 0.44, 0.44], "bonded_neighbours_Å": {"Hf161": "F150 2.09, F162 2.14, F144 2.17, H174 2.18, H167 2.19, H179 2.28, C170 2.18, C163 2.18, C164 2.58, C171 2.58"}, "bonds_that_tie_it_to_the_surface_Å": {"Hf161": [2.09, 2.14, 2.17]}, "ligands'_bonds_to_metal_atoms_Å": ["C₂H₅: C163–Hf161 2.18, C164–Hf161 2.58, H167–Hf161 2.19", "C₂H₅: C170–Hf161 2.18, C171–Hf161 2.58, H174–Hf161 2.18", "C₂H₅: C177–Hf29 2.24, C177–Hf161 2.87"], "rise_from_its_starting_place_Å": 0.64, "bader_charges_e": {"Hf161": 2.44, "C163": -0.42, "C170": -0.39, "C177": -0.45, "sum over the ligands": -1.3}, "gap_eV": {"r²SCAN+rVV10": 2.64, "HSE06-D3(BJ)": 3.66}, "dipole_e_Å": 0.97}, {"state": "the surface with 4 C₂H₅ on its Hf atom and 4 F fewer", "formula": "Hf₃₃C₈H₂₀F₁₂₈", "other_starts_relaxed_by_dft_lie_higher_by_eV": [0.4, 0.96, 1.03, 1.21], "bonded_neighbours_Å": {"Hf159": "F144 2.09, F160 2.12, F133 2.53, C176 2.20, C183 2.25, C162 2.33, C169 2.74, C163 2.78, H164 2.26, H172 2.32"}, "bonds_that_tie_it_to_the_surface_Å": {"Hf159": [2.09, 2.12, 2.53]}, "ligands'_bonds_to_metal_atoms_Å": ["C₂H₅: C162–Hf25 2.46, C162–Hf159 2.33", "C₂H₅: C169–Hf24 2.25, C169–Hf159 2.74", "C₂H₅: C176–Hf159 2.20", "C₂H₅: C183–Hf159 2.25"], "rise_from_its_starting_place_Å": 0.88, "bader_charges_e": {"Hf159": 2.42, "C162": -0.58, "C169": -0.52, "C176": -0.42, "C183": -0.45, "sum over the ligands": -1.99}, "gap_eV": {"r²SCAN+rVV10": 2.11, "HSE06-D3(BJ)": 3.12}, "band_edges_from_the_vacuum_eV": {"r²SCAN+rVV10": {"highest_filled": -5.95, "lowest_empty": -3.83}, "HSE06-D3(BJ)": {"highest_filled": -6.53, "lowest_empty": -3.42}}, "dipole_e_Å": 0.79, "positions_Å": "Hf24 3.06 2.71 17.82; Hf25 -0.55 0.42 17.95; F133 1.21 1.84 18.04; F144 3.53 0.98 18.86; Hf159 1.93 0.70 20.18; F160 1.09 -0.61 18.73; C162 -0.35 1.16 20.29; C163 -0.54 -0.06 21.21; H164 0.18 1.96 20.84; H165 -1.31 1.65 20.12; H166 -1.28 -0.74 20.78; H167 0.37 -0.68 21.33; H168 -0.85 0.20 22.22; C169 2.50 3.36 19.90; C170 1.41 4.35 19.45; H171 3.41 3.89 20.22; H172 2.17 2.91 20.85; H173 0.42 3.91 19.53; H174 1.50 4.66 18.39; H175 1.44 5.29 20.00; C176 2.94 -1.19 20.70; C177 2.29 -2.30 21.53; H178 3.88 -0.88 21.16; H179 3.22 -1.60 19.72; H180 2.96 -3.15 21.66; H181 1.39 -2.69 21.04; H182 2.01 -1.95 22.52; C183 2.19 1.21 22.35; C184 3.65 1.57 22.69; H185 1.54 2.02 22.71; H186 1.90 0.34 22.94; H187 4.32 0.73 22.52; H188 4.03 2.41 22.09; H189 3.77 1.87 23.73"}, {"state": "C₂H₆", "formula": "C₂H₆", "bonded_neighbours_Å": {"H1": "C2 1.09"}, "bader_charges_e": {"H1": -0.02, "C2": 0.06}}, {"state": "HF", "formula": "HF", "bonded_neighbours_Å": {"H1": "F2 0.92"}, "bader_charges_e": {"H1": 0.72, "F2": -0.72}}, {"state": "the surface without its Hf atom and 4 F", "formula": "Hf₃₂F₁₂₈", "other_starts_relaxed_by_dft_lie_higher_by_eV": [0.29], "bonded_neighbours_Å": {"F144": "Hf24 1.88", "F149": "Hf32 1.87", "F160": "Hf29 1.87", "Hf24": "F144 1.88, F145 1.91, F123 2.11, F118 2.12, F132 2.16, F117 2.19, F133 2.23", "Hf25": "F143 1.87, F133 2.01, F119 2.02, F110 2.02, F124 2.04, F116 2.11", "Hf32": "F149 1.87, F111 2.06, F138 2.06, F135 2.07, F115 2.09, F140 2.13, F137 2.18", "Hf27": "8 F at 2.06 to 2.13"}, "gap_eV": {"r²SCAN+rVV10": 6.04, "HSE06-D3(BJ)": 7.61}, "dipole_e_Å": 0.0, "positions_Å": "Hf24 2.93 2.69 17.87; Hf25 -0.49 0.46 17.83; Hf27 2.47 -0.37 15.09; Hf32 2.19 -4.04 16.97; F144 3.65 1.93 19.43; F149 2.15 -3.84 18.83; F160 5.85 -2.02 18.85"}, {"state": "Hf(C₂H₅)₄", "formula": "HfC₈H₂₀", "bonded_neighbours_Å": {"Hf1": "C2 2.20, C16 2.20, C9 2.20, C23 2.20"}, "bader_charges_e": {"Hf1": 2.21, "C2": -0.47, "C9": -0.46, "C16": -0.47, "C23": -0.46}, "homo_lumo_gap_eV": {"r²SCAN+rVV10": 4.54, "HSE06-D3(BJ)": 5.45}, "positions_Å": "Hf1 8.77 9.56 8.52; C2 7.41 8.46 7.19; C3 7.08 7.02 7.62; H4 6.49 9.05 7.12; H5 7.85 8.46 6.18; H6 6.63 6.99 8.62; H7 6.38 6.53 6.95; H8 7.97 6.39 7.67; C9 9.99 8.08 9.60; C10 10.92 7.49 8.52; H11 9.34 7.30 10.01; H12 10.58 8.47 10.44; H13 11.67 8.21 8.19; H14 10.37 7.18 7.63; H15 11.46 6.60 8.87; C16 7.58 10.82 9.86; C17 7.37 12.27 9.39; H18 8.05 10.80 10.85; H19 6.60 10.33 9.99; H20 6.89 12.31 8.40; H21 8.32 12.80 9.30; H22 6.74 12.85 10.07; C23 10.14 10.88 7.40; C24 11.13 11.39 8.46; H25 9.58 11.72 6.98; H26 10.67 10.40 6.57; H27 10.62 11.81 9.34; H28 11.79 12.18 8.09; H29 11.78 10.59 8.83"}, {"state": "HfF₄", "formula": "HfF₄", "bonded_neighbours_Å": {"Hf1": "F5 1.89, F2 1.89, F4 1.89, F3 1.89"}, "bader_charges_e": {"Hf1": 2.78, "F5": -0.69}}, {"state": "Zn(C₂H₅)₂", "formula": "ZnC₄H₁₀", "bonded_neighbours_Å": {"Zn1": "C2 1.93, C9 1.93"}, "bader_charges_e": {"Zn1": 0.78, "C9": -0.31}}, {"state": "ZnF(C₂H₅)", "formula": "ZnC₂H₅F", "bonded_neighbours_Å": {"Zn1": "F2 1.74, C3 1.90"}, "bader_charges_e": {"Zn1": 0.99, "F2": -0.72, "C3": -0.27}}]}, "run_times": ["r²SCAN+rVV10 relaxation in our DFT code, with the learned potential PET-MAD choosing the steps, 16 runs (160 to 189 atoms): 95 to 1,012 s each on 16 vCPUs (AMD EPYC, AMD EPYC 9755, Intel Xeon, Intel Xeon 6975P-C).", "r²SCAN+rVV10 single point in our DFT code, with a search for lower electronic states, 16 runs (160 to 189 atoms): 277 to 1,623 s each on 16 vCPUs (AMD EPYC, AMD EPYC 9755, Intel Xeon, Intel Xeon 6975P-C).", "search for low forms with the learned potential PET-MAD and D3(BJ), 11 runs (160 to 189 atoms): 2,892 to 8,982 s each on 16 vCPUs (AMD EPYC, Intel Xeon).", "search for low forms with the learned potential PET-MAD and D3(BJ) (165 atoms): 3,298 s on 32 vCPUs (AMD EPYC).", "rev-vdW-DF2 single point in our DFT code, with a search for lower electronic states, 5 runs (160 to 189 atoms): 113 to 255 s each on 16 vCPUs (AMD EPYC, AMD EPYC 9755, Intel Xeon).", "RPBE single point in our DFT code, with a search for lower electronic states, 5 runs (160 to 189 atoms): 76 to 244 s each on 16 vCPUs (AMD EPYC, AMD EPYC 9755).", "HSE06-D3(BJ) single point in our DFT code, with a search for lower electronic states, 3 runs (165 to 189 atoms): 26 to 32 s each on one H100.", "ωB97M-V single point in our DFT code, with a search for lower electronic states, 3 runs (165 to 189 atoms): 86 to 116 s each on one H100.", "search for a molecule's low forms with the learned potential OrbMol-v2, 6 runs (2 to 29 atoms): 11 to 86 s each on 8 vCPUs (AMD EPYC, Intel Xeon).", "r²SCAN+rVV10 relaxation of a molecule in our DFT code, with the learned potential OrbMol-v2 choosing the steps, 6 runs (2 to 29 atoms): 12 to 72 s each on 16 vCPUs (AMD EPYC).", "r²SCAN+rVV10 single point of a molecule in our DFT code, with a search for lower electronic states, 5 runs (2 to 15 atoms): 32 to 57 s each on 8 vCPUs (AMD EPYC).", "rev-vdW-DF2 single point of a molecule in our DFT code, with a search for lower electronic states, 5 runs (2 to 15 atoms): 18 to 36 s each on 8 vCPUs (AMD EPYC).", "RPBE single point of a molecule in our DFT code, with a search for lower electronic states, 5 runs (2 to 15 atoms): 9 to 18 s each on 8 vCPUs (AMD EPYC).", "HSE06-D3(BJ) single point of a molecule in our DFT code, with a search for lower electronic states, 2 runs (2 to 8 atoms): 19 to 24 s each on 8 vCPUs (AMD EPYC).", "ωB97M-V single point of a molecule in our DFT code, with a search for lower electronic states, 2 runs (2 to 8 atoms): 65 to 66 s each on 8 vCPUs (AMD EPYC).", "HSE06-D3(BJ) single point in our DFT code, with a search for lower electronic states, 2 runs (160 atoms): 26 to 27 s each on one H200.", "ωB97M-V single point in our DFT code, with a search for lower electronic states, 2 runs (160 atoms): 71 to 72 s each on one H200.", "r²SCAN+rVV10 single point of a molecule in our DFT code, with a search for lower electronic states (29 atoms): 72 s on 16 vCPUs (AMD EPYC).", "rev-vdW-DF2 single point of a molecule in our DFT code, with a search for lower electronic states (29 atoms): 36 s on 16 vCPUs (AMD EPYC).", "RPBE single point of a molecule in our DFT code, with a search for lower electronic states (29 atoms): 25 s on 16 vCPUs (AMD EPYC).", "HSE06-D3(BJ) single point of a molecule in our DFT code, with a search for lower electronic states, 4 runs (5 to 29 atoms): 9 to 13 s each on one H200.", "ωB97M-V single point of a molecule in our DFT code, with a search for lower electronic states, 3 runs (9 to 29 atoms): 15 to 26 s each on one H200.", "ωB97M-V single point of a molecule in our DFT code, with a search for lower electronic states (5 atoms): 17 s on one H100.", "r²SCAN+rVV10 single point of the bulk crystal in our DFT code, with a search for lower electronic states (30 atoms): 32 s on 16 vCPUs (AMD EPYC).", "rev-vdW-DF2 single point of the bulk crystal in our DFT code, with a search for lower electronic states (30 atoms): 13 s on 16 vCPUs (AMD EPYC).", "RPBE single point of the bulk crystal in our DFT code, with a search for lower electronic states (30 atoms): 12 s on 16 vCPUs (AMD EPYC).", "HSE06-D3(BJ) single point of the bulk crystal in our DFT code, with a search for lower electronic states (30 atoms): 26 s on one H200.", "ωB97M-V single point of the bulk crystal in our DFT code, with a search for lower electronic states (30 atoms): 43 s on one H200."]}